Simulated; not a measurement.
{"formula": "ZrSn", "space_group": "Pnma", "property": "plasma frequency and Fermi velocity", "method": {"name": "r²SCAN", "program": "The DFT code and BoltzTraP2 26.3.1", "known_error": "In our tests on 28 metals, its plasma frequencies missed the measured ones by 13% in the median and were mostly too high, most of all in the magnets Fe and FeSn, at 1.7 and 2.6 times the measured."}, "notes": ["BoltzTraP2 interpolated the bands from 3420 irreducible k-points. The sums over the Fermi surface are at 300 K, without spin–orbit coupling. The plasma frequency is Drude's, unscreened. All electrons are taken to have one mean free path λ, which isn't calculated. Correlations that make electrons heavier are left out."], "structure": {"cell": {"a": 7.45, "b": 4.302, "c": 5.74}, "sites": [["Zr", "4c", 0.1813, 0.25, 0.1409], ["Sn", "4c", 0.0485, 0.25, 0.6664]], "relaxed_in": "r²SCAN", "starting_structure": "a calculated one from the Alexandria database"}, "values": {"plasma_frequency_eV": 2.05, "rms_fermi_velocity_1e5_m_per_s": 4.37, "resistivity_times_mean_free_path_1e-16_ohm_m2": 53.2, "lowest_plasma_frequency_eV": 1.97, "highest_plasma_frequency_eV": 2.09, "resistivity_times_mean_free_path_along_best_axis_1e-16_ohm_m2": 50.2, "resistivity_times_mean_free_path_along_worst_axis_1e-16_ohm_m2": 57.0}, "ground_state": {"method": "r²SCAN", "program": "dft", "energy_above_hull_meV_per_atom": 88, "magnetic_order": "none"}, "notes_on_the_results": {"notes": ["The plasma frequency is 2.09 eV along b, 2.08 along c and 1.97 along a, with a root mean square of 2.05. On their own k-mesh, these sums have 0.19 states per eV and atom at the Fermi level.", "The resistivity times λ is 50.2 × 10⁻¹⁶ Ω m² along b, 52.8 along c and 57.0 along a, with a harmonic mean of 53.2."]}, "run_times": {"this_property": ["r²SCAN single point with band energies (8 atoms, 240 k-points, bands at 84 k-points): 28 s on 4 vCPUs (Intel Xeon).", "r²SCAN single point with band energies, 9 runs (8 atoms, 240 k-points): from 10 s (bands at 192 k-points) to 57 s (bands at 1,710 k-points) on 16 vCPUs (Intel Xeon), summing to 3.9 min.", "BoltzTraP2, band interpolation and Boltzmann transport, 4 runs (8 atoms, 6 bands): from 3 s (84 irreducible k-points) to 8 s (1,284 irreducible k-points) on 4 vCPUs (Intel Xeon), summing to 18 s.", "BoltzTraP2, band interpolation and Boltzmann transport (8 atoms, 6 bands, 3,420 irreducible k-points): 36 s on 32 vCPUs (AMD EPYC).", "Together these used 84 vCPU-minutes."]}}